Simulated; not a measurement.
{"material": "NiB on GaN(000-1)", "family": "contacts to nitride semiconductors", "design": {"semiconductor": "GaN", "face": "(000-1)", "contact": "NiB"}, "name": "NiB on GaN(000-1)", "semiconductor": "GaN", "semiconductor_face": "(000-1)", "contact": "NiB", "contact_structure": "relaxed from COD 9008947", "contact_space_group": "Cmcm", "spin": "none, so any magnetic order is left out", "terminating_element": null, "segregated_element": null, "method": "Periodic cells of alternating semiconductor and contact, each with two interfaces and its own orientation of the contact, which takes the strain. The learned potential PET-MAD chose each cell's endings and arrangement. Our DFT code then relaxed all but the semiconductor's middle in r²SCAN (PAW, 480 eV). A barrier joins r²SCAN's Fermi level to the bulk's HSE06 band edges through the electrostatic potential in that middle, with spin–orbit coupling in the valence edge. It is the named face's, and the interface energy is the mean of that face's and the opposite one's. The interface energy is against the bulk semiconductor and the strained contact, whose strain energy is the learned potential's, at the chemical potentials given, which are in the middle of any range that is left free, and against the pure element for any added atoms. That with no reservoir has each cell at the potentials that favour it least, of those that the two crystals allow. A relaxation has settled once its forces are under 0.12 eV/Å and the next step promises under 0.03 eV, or once they are under 0.35 eV/Å and two steps have gained under 0.03 eV.", "check_against_measurements": {"summary": "This method failed its comparison with measurements on such contacts. Against published electron barriers of 13 contacts on GaN and AlN, it was 1.16 eV off (root mean square), though studies of n-type and p-type layers differ by more than that among themselves. Within one study, the difference between two contacts was 1.00 eV off, which is worse than the 0.42 eV of predicting none. AlGaN₂, BN, most compounds and interface energies are unchecked. That comparison came before the search was made to favour stoichiometric faces, and a rerun of most of its cases was still worse than predicting none. The calculated gaps of GaN and AlN are 3.15 and 5.61 eV, against a measured 3.43 (Liu et al., MRS Proceedings) and 6.02 (Physical Review B 82, 075208, 2010). So these values are this method's, and aren't known to be a real contact's.", "properties": {}}, "notes": ["on this polar face the barrier is rough, as the potential's slope in the semiconductor's middle is followed in a straight line to the face", "every interface is clean and at 0 K; the search lets the outer 3 to 4 Å of each crystal mix, which for a reactive metal can take up most or all of the contact, as that may be only 11 Å thick", "the search is short and can miss the lowest arrangement, and the barriers have no image lowering or band bending", "the k-mesh is shifted to leave out the zone's centre, so states at a band's very edge aren't sampled; a negative barrier means that the Fermi level lies in the band, and its size is rough", "VASP supplied the band edges' small steps from the k-mesh to the true extrema, and the spin–orbit shift", "in choosing the cells, any more or less N than a stoichiometric face has was priced at whichever end of the semiconductor's range of chemical potentials favours it least", "the search could add or remove outer atoms, so the element that meets the contact needn't be the one that usually ends this face"], "electron_barrier_eV": 0.64, "hole_barrier_eV": 2.52, "hse06_band_gap_eV": 3.15, "interface_energy_J_per_m2": 1.53, "interface_energy_with_no_reservoir_J_per_m2": 1.64, "values_are": "means over the cells", "cells_without_a_result": 0, "barrier_standard_error_eV": 0.14, "barrier_standard_error_is": "from the 0.27 eV by which such a contact's cells usually scatter", "chemical_potentials_against_the_elements_eV": {"Ga": -0.65, "N": -0.65, "Ni": -0.25, "B": -0.25}, "cells": [{"contact_face": "(021)", "contact_strains_percent": [1.7, -5.3], "area_angstrom2": 52.8, "formula": "B44Ga54N54Ni48", "electron_barrier_eV": 0.54, "hole_barrier_eV": 2.61, "interface_energy_J_per_m2": 1.3, "rough_electron_barrier_at_the_opposite_face_eV": 1.68, "k_mesh": [6, 4, 1], "largest_force_eV_per_angstrom": 0.077, "relaxation_settled": true, "thickest_mixed_layer_angstrom": 0.0, "contact_atoms": 92, "contact_atoms_over_3.6_angstrom_from_the_semiconductors": 63, "structure_from_the_learned_potential": {"lattice_angstrom": [[4.783, 2.761, 0.0], [-4.783, 8.284, 0.0], [3.093, -3.311, 37.8]], "species": ["Ni", "Ni", "Ni", "Ni", "Ni", "Ni", "Ni", "Ni", "B", "B", "B", "B", "B", "B", "B", "B", "Ni", "Ni", "Ni", "Ni", "Ni", "Ni", "Ni", "Ni", "Ga", "Ga", "Ga", "Ga", "Ga", "Ga", "N", "N", "N", "N", "N", "N", "Ga", "Ga", "Ga", "Ga", "Ga", "Ga", "N", "N", "N", "N", "N", "N", "Ga", "Ga", "Ga", "Ga", "Ga", "Ga", "N", "N", "N", "N", "N", "N", "Ga", "Ga", "Ga", "Ga", "Ga", "Ga", "N", "N", "N", "N", "N", "N", "Ga", "Ga", "Ga", "Ga", "Ga", "Ga", "N", "N", "N", "N", "N", "N", "Ga", "Ga", "Ga", "Ga", "Ga", "Ga", "N", "N", "N", "N", "N", "N", "Ga", "Ga", "Ga", "Ga", "Ga", "Ga", "N", "N", "N", "N", "N", "N", "Ga", "Ga", "Ga", "Ga", "Ga", "Ga", "N", "N", "N", "N", "N", "N", "Ga", "Ga", "Ga", "Ga", "Ga", "Ga", "N", "N", "N", "N", "N", "N", "B", "B", "B", "B", "Ni", "Ni", "Ni", "Ni", "Ni", "Ni", "Ni", "Ni", "B", "B", "B", "B", "B", "B", "B", "B", "Ni", "Ni", "Ni", "Ni", "Ni", "Ni", "Ni", "Ni", "B", "B", "B", "B", "B", "B", "B", "B", "Ni", "Ni", "Ni", "Ni", "Ni", "Ni", "Ni", "Ni", "B", "B", "B", "B", "B", "B", "B", "B", "Ni", "Ni", "Ni", "Ni", "Ni", "Ni", "Ni", "Ni", "B", "B", "B", "B", "B", "B", "B", "B"], "cartesian_positions_angstrom": [[-0.271, 0.751, -15.351], [2.122, 2.118, -15.346], [-1.473, 5.584, -15.314], [0.924, 6.961, -15.314], [2.235, 4.669, -15.196], [-0.145, 3.309, -15.183], [-1.336, 8.124, -15.171], [-3.748, 6.754, -15.143], [-0.861, 9.988, -14.293], [-3.199, 8.641, -14.287], [0.379, 5.177, -14.276], [-2.054, 3.795, -14.265], [3.05, 3.264, -13.702], [0.676, 1.891, -13.684], [-0.524, 6.717, -13.663], [-2.927, 5.325, -13.62], [-1.187, 2.328, -13.142], [-2.376, 7.17, -13.075], [1.234, 3.676, -13.092], [0.002, 8.525, -13.05], [0.098, 0.084, -13.005], [-1.052, 4.92, -12.92], [2.506, 1.483, -12.873], [1.282, 6.27, -12.848], [-1.592, 8.295, -10.809], [-3.2, 5.541, -10.774], [3.191, 5.525, -10.762], [1.596, 2.764, -10.719], [0.017, 5.485, -10.707], [4.776, 2.754, -10.632], [-1.593, 6.443, -10.106], [1.598, 6.459, -10.081], [1.606, 0.924, -10.044], [-0.001, 9.185, -10.047], [0.001, 3.658, -10.032], [3.18, 3.694, -10.038], [-1.596, 6.446, -8.124], [1.597, 6.447, -8.1], [0.0, 9.192, -8.087], [0.0, 3.672, -8.081], [1.604, 0.921, -8.084], [3.183, 3.687, -8.082], [-0.002, 5.525, -7.478], [4.783, 2.757, -7.467], [-3.181, 5.522, -7.469], [-1.592, 8.274, -7.461], [3.182, 5.526, -7.456], [1.595, 2.758, -7.45], [1.598, 8.284, -5.509], [-1.592, 8.28, -5.504], [3.187, 5.524, -5.501], [-0.0, 5.525, -5.514], [0.001, -0.001, -5.507], [1.595, 2.761, -5.498], [0.002, 9.202, -4.874], [-3.187, 9.201, -4.871], [1.592, 6.444, -4.873], [-1.593, 6.441, -4.872], [3.19, 3.682, -4.871], [-0.001, 3.684, -4.873], [0.0, 9.204, -2.917], [-3.188, 9.204, -2.917], [1.594, 6.443, -2.917], [-1.594, 6.443, -2.917], [3.188, 3.682, -2.917], [0.0, 3.682, -2.917], [1.594, 8.284, -2.277], [-1.594, 8.284, -2.277], [3.188, 5.522, -2.277], [0.0, 5.522, -2.277], [0.0, 0.0, -2.277], [1.594, 2.761, -2.277], [1.594, 8.284, -0.32], [-1.594, 8.284, -0.32], [3.188, 5.522, -0.32], [0.0, 5.522, -0.32], [0.0, 0.0, -0.32], [1.594, 2.761, -0.32], [0.0, 9.204, 0.32], [-3.188, 9.204, 0.32], [1.594, 6.443, 0.32], [-1.594, 6.443, 0.32], [3.188, 3.682, 0.32], [0.0, 3.682, 0.32], [0.0, 9.204, 2.277], [-3.188, 9.204, 2.277], [1.594, 6.443, 2.277], [-1.594, 6.443, 2.277], [3.188, 3.682, 2.277], [0.0, 3.682, 2.277], [1.594, 8.284, 2.917], [-1.594, 8.284, 2.917], [3.188, 5.522, 2.917], [0.0, 5.522, 2.917], [0.0, 0.0, 2.917], [1.594, 2.761, 2.917], [1.598, 8.283, 4.861], [-1.595, 8.285, 4.86], [3.186, 5.53, 4.86], [0.009, 5.53, 4.862], [-0.001, 0.002, 4.855], [1.592, 2.762, 4.86], [0.003, 9.205, 5.506], [-3.193, 9.203, 5.512], [1.599, 6.449, 5.54], [-1.59, 6.442, 5.512], [3.187, 3.686, 5.506], [-0.002, 3.688, 5.509], [3.183, 3.686, 7.437], [-1.583, 6.443, 7.444], [1.574, 0.911, 7.448], [0.005, 9.208, 7.438], [-0.002, 3.693, 7.441], [1.608, 6.458, 7.49], [1.59, 2.757, 8.074], [-1.599, 8.286, 8.076], [4.752, 2.757, 8.116], [0.007, 5.531, 8.127], [-1.577, 2.751, 8.133], [-3.175, 5.552, 8.138], [-1.531, 8.31, 9.993], [1.508, 2.781, 9.992], [-0.102, 10.94, 10.057], [0.037, 5.474, 10.072], [-1.479, 2.77, 10.08], [-3.21, 5.639, 10.089], [-3.256, 9.166, 10.563], [1.671, 6.505, 10.603], [0.052, 3.7, 10.773], [-0.037, 9.179, 10.775], [3.101, 3.634, 10.743], [-1.508, 6.501, 10.746], [-3.335, 9.038, 11.954], [1.864, 6.552, 11.988], [2.839, 3.572, 12.181], [-1.339, 6.696, 12.182], [0.724, 3.994, 12.931], [-0.624, 8.748, 12.936], [-2.99, 7.548, 13.238], [2.952, 5.442, 13.245], [4.445, 3.236, 13.387], [-1.824, 5.132, 13.39], [1.955, 1.8, 13.461], [0.667, 6.581, 13.475], [-1.191, 7.01, 13.94], [2.507, 3.622, 13.945], [0.091, 2.295, 14.005], [1.169, 8.445, 14.003], [0.318, 9.909, 14.565], [-0.752, 3.764, 14.57], [1.501, 5.041, 14.6], [-1.918, 8.59, 14.601], [3.314, 2.184, 15.477], [-0.35, 5.591, 15.48], [0.913, 0.761, 15.516], [2.089, 6.961, 15.522], [3.408, 4.716, 15.628], [1.022, 3.297, 15.613], [-2.587, 6.778, 15.622], [-0.163, 8.138, 15.612], [0.32, 10.036, 16.432], [-2.044, 8.672, 16.428], [-0.865, 3.825, 16.434], [1.496, 5.193, 16.428], [4.237, 3.28, 16.99], [1.851, 1.888, 16.993], [-1.757, 5.342, 16.99], [0.643, 6.711, 16.992], [1.136, 8.63, 17.779], [-1.25, 7.248, 17.768], [-0.054, 2.416, 17.779], [2.334, 3.794, 17.772], [2.463, 6.333, 17.982], [0.065, 4.956, 17.986], [-3.513, 8.409, 17.982], [-1.124, 9.796, 17.986], [4.148, 3.424, 18.791], [1.755, 2.042, 18.792], [-1.836, 5.491, 18.786], [0.558, 6.872, 18.787], [3.281, 4.922, 19.324], [0.888, 3.54, 19.324], [-2.698, 6.997, 19.317], [-0.31, 8.375, 19.317], [0.182, 10.292, 20.126], [-2.213, 8.911, 20.13], [-1.012, 4.072, 20.13], [1.381, 5.45, 20.122], [1.504, 7.999, 20.322], [-0.886, 6.615, 20.319], [0.308, 1.788, 20.338], [2.698, 3.17, 20.335], [3.199, 5.074, 21.131], [0.798, 3.688, 21.134], [-2.783, 7.149, 21.119], [-0.399, 8.525, 21.114], [2.321, 6.584, 21.667], [-0.067, 5.2, 21.673], [-3.662, 8.662, 21.685], [-1.272, 10.048, 21.675]]}, "structure_relaxed_in_r2scan": {"lattice_angstrom": [[4.783, 2.761, 0.0], [-4.783, 8.284, 0.0], [3.1, -3.333, 37.826]], "species": ["Ni", "Ni", "Ni", "Ni", "Ni", "Ni", "Ni", "Ni", "B", "B", "B", "B", "B", "B", "B", "B", "Ni", "Ni", "Ni", "Ni", "Ni", "Ni", "Ni", "Ni", "Ga", "Ga", "Ga", "Ga", "Ga", "Ga", "N", "N", "N", "N", "N", "N", "Ga", "Ga", "Ga", "Ga", "Ga", "Ga", "N", "N", "N", "N", "N", "N", "Ga", "Ga", "Ga", "Ga", "Ga", "Ga", "N", "N", "N", "N", "N", "N", "Ga", "Ga", "Ga", "Ga", "Ga", "Ga", "N", "N", "N", "N", "N", "N", "Ga", "Ga", "Ga", "Ga", "Ga", "Ga", "N", "N", "N", "N", "N", "N", "Ga", "Ga", "Ga", "Ga", "Ga", "Ga", "N", "N", "N", "N", "N", "N", "Ga", "Ga", "Ga", "Ga", "Ga", "Ga", "N", "N", "N", "N", "N", "N", "Ga", "Ga", "Ga", "Ga", "Ga", "Ga", "N", "N", "N", "N", "N", "N", "Ga", "Ga", "Ga", "Ga", "Ga", "Ga", "N", "N", "N", "N", "N", "N", "B", "B", "B", "B", "Ni", "Ni", "Ni", "Ni", "Ni", "Ni", "Ni", "Ni", "B", "B", "B", "B", "B", "B", "B", "B", "Ni", "Ni", "Ni", "Ni", "Ni", "Ni", "Ni", "Ni", "B", "B", "B", "B", "B", "B", "B", "B", "Ni", "Ni", "Ni", "Ni", "Ni", "Ni", "Ni", "Ni", "B", "B", "B", "B", "B", "B", "B", "B", "Ni", "Ni", "Ni", "Ni", "Ni", "Ni", "Ni", "Ni", "B", "B", "B", "B", "B", "B", "B", "B"], "cartesian_positions_angstrom": [[-0.28, 0.768, -15.323], [2.115, 2.134, -15.318], [-1.476, 5.6, -15.277], [0.92, 6.979, -15.277], [2.223, 4.688, -15.207], [-0.151, 3.331, -15.173], [-1.34, 8.139, -15.182], [-3.761, 6.783, -15.104], [-0.867, 9.977, -14.301], [-3.192, 8.65, -14.292], [0.39, 5.173, -14.288], [-2.054, 3.807, -14.261], [3.047, 3.264, -13.704], [0.676, 1.894, -13.665], [-0.513, 6.711, -13.668], [-2.922, 5.331, -13.57], [-1.191, 2.319, -13.144], [-2.346, 7.18, -13.067], [1.243, 3.671, -13.081], [-0.003, 8.511, -13.028], [0.107, 0.063, -13.015], [-1.041, 4.927, -12.915], [2.506, 1.503, -12.854], [1.271, 6.274, -12.836], [-1.598, 8.285, -10.812], [-3.204, 5.523, -10.788], [3.188, 5.521, -10.772], [1.597, 2.769, -10.757], [0.006, 5.487, -10.726], [4.769, 2.752, -10.65], [-1.604, 6.439, -10.09], [1.594, 6.449, -10.065], [1.601, 0.923, -10.047], [-0.003, 9.179, -10.046], [-0.001, 3.658, -10.034], [3.177, 3.691, -10.034], [-1.601, 6.443, -8.13], [1.595, 6.444, -8.108], [0.001, 9.189, -8.098], [-0.0, 3.672, -8.096], [1.605, 0.924, -8.1], [3.183, 3.687, -8.095], [-0.005, 5.523, -7.468], [4.785, 2.757, -7.463], [-3.184, 5.519, -7.457], [-1.594, 8.275, -7.455], [3.183, 5.524, -7.448], [1.595, 2.76, -7.443], [1.596, 8.282, -5.512], [-1.594, 8.279, -5.51], [3.186, 5.523, -5.506], [-0.002, 5.523, -5.518], [0.001, -0.002, -5.514], [1.594, 2.76, -5.504], [0.001, 9.202, -4.865], [-3.188, 9.201, -4.862], [1.591, 6.442, -4.863], [-1.594, 6.441, -4.862], [3.191, 3.681, -4.862], [-0.0, 3.684, -4.863], [0.0, 9.204, -2.917], [-3.188, 9.204, -2.917], [1.594, 6.443, -2.917], [-1.594, 6.443, -2.917], [3.188, 3.682, -2.917], [0.0, 3.682, -2.917], [1.594, 8.284, -2.277], [-1.594, 8.284, -2.277], [3.188, 5.522, -2.277], [0.0, 5.522, -2.277], [0.0, 0.0, -2.277], [1.594, 2.761, -2.277], [1.594, 8.284, -0.32], [-1.594, 8.284, -0.32], [3.188, 5.522, -0.32], [0.0, 5.522, -0.32], [0.0, 0.0, -0.32], [1.594, 2.761, -0.32], [0.0, 9.204, 0.32], [-3.188, 9.204, 0.32], [1.594, 6.443, 0.32], [-1.594, 6.443, 0.32], [3.188, 3.682, 0.32], [0.0, 3.682, 0.32], [0.0, 9.204, 2.277], [-3.188, 9.204, 2.277], [1.594, 6.443, 2.277], [-1.594, 6.443, 2.277], [3.188, 3.682, 2.277], [0.0, 3.682, 2.277], [1.594, 8.284, 2.917], [-1.594, 8.284, 2.917], [3.188, 5.522, 2.917], [0.0, 5.522, 2.917], [0.0, 0.0, 2.917], [1.594, 2.761, 2.917], [1.597, 8.282, 4.867], [-1.596, 8.284, 4.867], [3.186, 5.528, 4.867], [0.007, 5.528, 4.87], [-0.004, -0.0, 4.861], [1.59, 2.762, 4.867], [0.003, 9.204, 5.505], [-3.195, 9.202, 5.503], [1.6, 6.449, 5.533], [-1.591, 6.442, 5.505], [3.187, 3.686, 5.502], [-0.002, 3.687, 5.508], [3.183, 3.686, 7.448], [-1.585, 6.442, 7.451], [1.572, 0.91, 7.451], [0.004, 9.206, 7.452], [-0.001, 3.692, 7.455], [1.611, 6.458, 7.498], [1.591, 2.754, 8.065], [-1.604, 8.284, 8.062], [4.754, 2.756, 8.109], [0.009, 5.535, 8.113], [-1.576, 2.753, 8.13], [-3.176, 5.552, 8.133], [-1.55, 8.304, 9.994], [1.517, 2.776, 9.999], [-0.105, 10.943, 10.071], [0.041, 5.486, 10.073], [-1.478, 2.773, 10.098], [-3.208, 5.635, 10.104], [-3.262, 9.165, 10.566], [1.674, 6.509, 10.604], [0.062, 3.711, 10.745], [-0.05, 9.172, 10.746], [3.101, 3.642, 10.728], [-1.506, 6.499, 10.732], [-3.338, 9.02, 11.968], [1.869, 6.527, 12.001], [2.849, 3.588, 12.186], [-1.333, 6.703, 12.186], [0.766, 3.961, 12.883], [-0.616, 8.689, 12.889], [-2.968, 7.558, 13.23], [2.933, 5.43, 13.234], [4.436, 3.233, 13.384], [-1.815, 5.14, 13.382], [1.971, 1.783, 13.447], [0.67, 6.555, 13.46], [-1.172, 7.003, 13.963], [2.501, 3.6, 13.963], [0.094, 2.305, 13.974], [1.161, 8.448, 13.971], [0.312, 9.917, 14.534], [-0.754, 3.775, 14.537], [1.49, 5.032, 14.593], [-1.908, 8.594, 14.598], [3.308, 2.186, 15.48], [-0.352, 5.598, 15.481], [0.918, 0.766, 15.508], [2.084, 6.96, 15.508], [3.405, 4.727, 15.605], [1.002, 3.304, 15.61], [-2.597, 6.783, 15.6], [-0.161, 8.156, 15.602], [0.316, 10.048, 16.416], [-2.051, 8.683, 16.428], [-0.874, 3.834, 16.417], [1.489, 5.205, 16.425], [4.239, 3.283, 16.986], [1.846, 1.894, 16.994], [-1.762, 5.339, 16.985], [0.641, 6.719, 16.99], [1.143, 8.633, 17.767], [-1.256, 7.248, 17.756], [-0.061, 2.413, 17.775], [2.338, 3.795, 17.765], [2.458, 6.339, 17.987], [0.058, 4.961, 17.99], [-3.516, 8.414, 17.992], [-1.126, 9.8, 17.996], [4.146, 3.424, 18.809], [1.752, 2.047, 18.807], [-1.838, 5.493, 18.8], [0.557, 6.876, 18.8], [3.28, 4.921, 19.337], [0.886, 3.542, 19.333], [-2.699, 6.996, 19.329], [-0.31, 8.374, 19.318], [0.18, 10.29, 20.128], [-2.212, 8.912, 20.129], [-1.012, 4.066, 20.128], [1.384, 5.443, 20.116], [1.5, 8.001, 20.361], [-0.891, 6.623, 20.362], [0.307, 1.789, 20.381], [2.692, 3.177, 20.39], [3.208, 5.076, 21.163], [0.788, 3.684, 21.16], [-2.782, 7.151, 21.147], [-0.402, 8.523, 21.135], [2.324, 6.58, 21.69], [-0.068, 5.194, 21.696], [-3.656, 8.653, 21.715], [-1.269, 10.038, 21.694]]}}, {"contact_face": "(021)", "contact_strains_percent": [3.8, -1.2], "area_angstrom2": 70.4, "formula": "B57Ga72N72Ni61", "electron_barrier_eV": 0.58, "hole_barrier_eV": 2.58, "interface_energy_J_per_m2": 1.5, "rough_electron_barrier_at_the_opposite_face_eV": 0.95, "k_mesh": [4, 2, 1], "largest_force_eV_per_angstrom": 0.086, "relaxation_settled": true, "thickest_mixed_layer_angstrom": 0.0, "contact_atoms": 118, "contact_atoms_over_3.6_angstrom_from_the_semiconductors": 77, "structure_from_the_learned_potential": {"lattice_angstrom": [[-3.188, 5.523, 0.0], [-7.971, -8.284, 0.0], [-2.14, -5.162, 37.462]], "species": ["B", "B", "B", "B", "B", "Ni", "Ni", "Ni", "Ni", "Ni", "Ni", "Ni", "Ni", "Ni", "Ni", "B", "B", "B", "B", "B", "B", "B", "B", "B", "B", "Ni", "Ni", "Ni", "Ni", "Ni", "Ni", "Ni", "Ni", "Ni", "Ni", "B", "B", "Ga", "Ga", "Ga", "Ga", "Ga", "Ga", "Ga", "N", "N", "N", "N", "N", "N", "N", "N", "Ga", "Ga", "Ga", "Ga", "Ga", "Ga", "Ga", "N", "Ga", "N", "N", "N", "N", "N", "N", "N", "Ga", "Ga", "Ga", "Ga", "Ga", "Ga", "Ga", "Ga", "Ga", "N", "N", "N", "N", "N", "N", "N", "N", "Ga", "Ga", "Ga", "Ga", "Ga", "Ga", "Ga", "Ga", "N", "N", "N", "N", "N", "N", "N", "N", "Ga", "Ga", "Ga", "Ga", "Ga", "Ga", "Ga", "Ga", "N", "N", "N", "N", "N", "N", "N", "N", "Ga", "Ga", "Ga", "Ga", "Ga", "Ga", "Ga", "Ga", "N", "N", "N", "N", "N", "N", "N", "N", "Ga", "Ga", "Ga", "Ga", "Ga", "Ga", "Ga", "Ga", "N", "N", "N", "N", "N", "N", "N", "N", "Ga", "Ga", "Ga", "Ga", "Ga", "Ga", "Ga", "Ga", "N", "N", "N", "N", "N", "N", "N", "N", "Ga", "Ga", "Ga", "Ga", "Ga", "Ga", "Ga", "Ga", "N", "N", "N", "N", "N", "N", "N", "N", "B", "B", "Ni", "B", "B", "B", "Ni", "Ni", "Ni", "Ni", "Ni", "Ni", "Ni", "Ni", "Ni", "Ni", "B", "B", "B", "B", "B", "B", "B", "B", "B", "B", "Ni", "Ni", "Ni", "Ni", "Ni", "Ni", "Ni", "Ni", "Ni", "Ni", "B", "B", "B", "B", "B", "B", "B", "B", "B", "B", "Ni", "Ni", "Ni", "Ni", "Ni", "Ni", "Ni", "Ni", "Ni", "Ni", "B", "B", "B", "B", "B", "B", "B", "B", "B", "B", "Ni", "Ni", "Ni", "Ni", "Ni", "Ni", "Ni", "Ni", "Ni", "Ni", "B", "B", "B", "B", "B"], "cartesian_positions_angstrom": [[-8.095, -5.096, -16.117], [-2.032, -2.351, -16.055], [-7.131, -2.321, -16.072], [-6.173, 0.421, -16.05], [-1.088, 0.418, -16.047], [-2.898, -0.587, -15.236], [-8.986, -3.29, -15.304], [-3.872, -3.354, -15.285], [-8.032, -0.566, -15.281], [-1.984, 2.166, -15.257], [-4.518, 1.425, -15.1], [-6.425, -4.073, -15.148], [-3.558, 4.202, -15.156], [-7.405, -6.833, -15.075], [-5.46, -1.306, -15.13], [-8.253, -5.042, -14.384], [-2.206, -2.37, -14.27], [-7.27, -2.286, -14.281], [-6.321, 0.41, -14.238], [-1.25, 0.45, -14.229], [-1.978, 3.723, -13.795], [-9.025, -1.78, -13.675], [-4.844, -4.549, -13.694], [-3.874, -1.824, -13.65], [-2.866, 0.905, -13.538], [-3.66, 2.711, -13.108], [-10.78, -2.896, -13.084], [-6.592, -5.467, -13.079], [-5.535, -2.784, -13.152], [-4.578, -0.073, -13.08], [-8.242, -3.537, -13.008], [-2.086, -0.909, -12.868], [-7.341, -0.785, -12.915], [-3.126, -3.595, -12.916], [-1.088, 2.098, -12.91], [-3.525, 4.085, -11.657], [-7.855, -4.883, -11.55], [-5.019, 2.607, -10.814], [-7.956, -7.758, -10.853], [-5.869, -5.677, -10.905], [-6.256, -0.055, -10.771], [-7.927, -2.693, -10.777], [-4.771, -2.808, -10.767], [-3.184, -0.08, -10.753], [-3.322, 3.724, -10.226], [-8.071, -4.628, -10.122], [-4.724, 0.875, -10.025], [-3.235, -1.874, -10.008], [-6.341, -1.893, -10.03], [-9.493, -1.813, -10.015], [-4.645, -4.602, -9.995], [-1.651, 0.906, -9.968], [-1.8, 2.646, -10.688], [-9.545, -1.836, -8.081], [-4.773, 0.903, -8.076], [-3.206, -1.855, -8.074], [-6.355, -1.858, -8.079], [-4.756, -4.612, -8.069], [-1.621, 0.917, -8.042], [-1.624, 2.795, -7.525], [-7.956, -4.62, -8.112], [-7.963, -2.785, -7.484], [-6.376, -5.522, -7.471], [-4.776, 2.76, -7.482], [-6.362, -0.02, -7.443], [-4.779, -2.782, -7.43], [-11.158, -2.743, -7.477], [-3.193, -0.017, -7.432], [-3.234, 3.727, -8.109], [-7.966, -2.768, -5.512], [-6.373, -0.008, -5.492], [-4.78, 2.761, -5.507], [-6.377, -5.52, -5.502], [-4.781, -2.768, -5.486], [-3.191, -0.005, -5.485], [-9.574, -5.507, -5.524], [0.003, 0.006, -5.503], [-9.561, -1.843, -4.884], [-4.783, -4.611, -4.87], [-3.183, -1.847, -4.869], [-7.978, -4.607, -4.885], [-6.379, -1.849, -4.87], [-4.783, 0.924, -4.871], [-3.191, 3.688, -4.883], [-1.592, 0.933, -4.888], [-9.565, -1.841, -2.917], [-4.783, -4.602, -2.917], [-3.188, -1.841, -2.917], [-7.971, -4.602, -2.917], [-6.377, -1.841, -2.917], [-4.783, 0.92, -2.917], [-3.188, 3.682, -2.917], [-1.594, 0.92, -2.917], [-7.971, -2.761, -2.277], [-6.377, 0.0, -2.277], [-4.783, 2.761, -2.277], [-6.377, -5.522, -2.277], [-4.783, -2.761, -2.277], [-3.188, 0.0, -2.277], [-9.565, -5.522, -2.277], [0.0, 0.0, -2.277], [-7.971, -2.761, -0.32], [-6.377, 0.0, -0.32], [-4.783, 2.761, -0.32], [-6.377, -5.522, -0.32], [-4.783, -2.761, -0.32], [-3.188, 0.0, -0.32], [-9.565, -5.522, -0.32], [0.0, 0.0, -0.32], [-9.565, -1.841, 0.32], [-4.783, -4.602, 0.32], [-3.188, -1.841, 0.32], [-7.971, -4.602, 0.32], [-6.377, -1.841, 0.32], [-4.783, 0.92, 0.32], [-3.188, 3.682, 0.32], [-1.594, 0.92, 0.32], [-9.565, -1.841, 2.277], [-4.783, -4.602, 2.277], [-3.188, -1.841, 2.277], [-7.971, -4.602, 2.277], [-6.377, -1.841, 2.277], [-4.783, 0.92, 2.277], [-3.188, 3.682, 2.277], [-1.594, 0.92, 2.277], [-7.971, -2.761, 2.917], [-6.377, 0.0, 2.917], [-4.783, 2.761, 2.917], [-6.377, -5.522, 2.917], [-4.783, -2.761, 2.917], [-3.188, 0.0, 2.917], [-9.565, -5.522, 2.917], [0.0, 0.0, 2.917], [-7.961, -2.753, 4.858], [-6.376, 0.004, 4.866], [-4.789, 2.758, 4.862], [-6.366, -5.514, 4.859], [-4.78, -2.759, 4.87], [-3.199, -0.003, 4.86], [-9.565, -5.517, 4.858], [0.002, 0.001, 4.854], [-9.559, -1.835, 5.501], [-4.776, -4.598, 5.537], [-3.19, -1.84, 5.526], [-7.963, -4.595, 5.501], [-6.372, -1.834, 5.53], [-4.789, 0.919, 5.531], [-3.197, 3.682, 5.496], [-1.601, 0.916, 5.481], [-1.611, 0.91, 7.402], [-9.547, -1.828, 7.429], [-7.955, -4.588, 7.432], [-3.219, 3.674, 7.432], [-3.184, -1.842, 7.47], [-6.367, -1.821, 7.475], [-4.756, -4.596, 7.485], [-4.806, 0.915, 7.482], [-1.592, 2.755, 8.002], [-7.967, -8.264, 8.04], [-7.966, -2.754, 8.115], [-3.194, 0.005, 8.12], [-6.366, -5.514, 8.119], [-4.798, 2.749, 8.139], [-4.777, -2.753, 8.143], [-6.385, -0.006, 8.204], [-1.659, 2.76, 9.896], [-3.191, 5.502, 9.946], [-6.358, -5.504, 10.041], [-7.882, -2.712, 10.053], [-3.264, 0.034, 10.063], [-4.805, -2.695, 10.082], [-4.785, 2.692, 10.118], [-6.338, -0.046, 10.209], [-3.205, 3.68, 10.524], [-8.012, -4.629, 10.586], [-1.59, 0.937, 10.605], [-9.539, -1.818, 10.691], [-3.174, -1.802, 10.736], [-4.8, -4.555, 10.772], [-6.361, -1.882, 10.85], [-4.792, 0.895, 10.845], [-8.375, -4.606, 11.978], [-1.5, 0.918, 12.019], [-10.31, -4.076, 12.111], [-9.588, -2.031, 12.128], [-3.048, -1.712, 12.176], [-4.891, -4.365, 12.198], [-6.006, -2.434, 12.939], [-4.869, 0.531, 12.933], [-6.951, -5.177, 13.276], [-4.349, 3.206, 13.258], [-8.027, -7.789, 13.348], [-2.474, -0.206, 13.404], [-1.495, 2.389, 13.431], [-7.675, -0.428, 13.413], [-3.553, -3.215, 13.395], [-8.563, -3.236, 13.445], [-4.241, -1.336, 13.658], [-9.373, -1.434, 13.912], [-5.255, -4.161, 13.897], [-3.326, 1.511, 13.916], [-2.425, 4.119, 14.075], [-5.887, -0.838, 14.336], [-5.046, 1.854, 14.506], [-6.852, -3.586, 14.542], [-0.879, -0.872, 14.617], [-7.825, -6.362, 14.688], [-7.77, -1.895, 15.392], [-2.677, -1.862, 15.397], [-6.805, 0.875, 15.385], [-1.716, 0.917, 15.471], [-8.75, -4.635, 15.499], [-4.264, 0.136, 15.402], [-5.198, -2.572, 15.413], [-3.324, 2.895, 15.57], [-10.321, -2.627, 15.61], [-6.167, -5.366, 15.598], [-8.005, -6.364, 16.424], [-7.03, -3.6, 16.336], [-1.024, -0.855, 16.386], [-6.08, -0.858, 16.225], [-5.155, 1.888, 16.306], [-1.731, 2.44, 16.898], [-8.712, -3.074, 16.88], [-2.709, -0.329, 16.838], [-7.748, -0.336, 16.833], [-3.642, -3.087, 16.814], [-9.606, -1.314, 17.672], [-5.443, -4.058, 17.62], [-2.629, 4.201, 17.678], [-4.523, -1.313, 17.576], [-3.594, 1.425, 17.626], [-5.181, 3.44, 17.823], [-1.027, 0.692, 17.856], [-6.117, 0.686, 17.799], [-8.003, -4.811, 17.857], [-7.044, -2.06, 17.8], [-1.922, 2.464, 18.642], [-8.918, -3.053, 18.637], [-2.89, -0.305, 18.609], [-7.953, -0.289, 18.607], [-3.828, -3.053, 18.597], [-3.594, 2.984, 19.117], [-10.587, -2.529, 19.13], [-4.552, 0.224, 19.103], [-6.427, -5.288, 19.129], [-5.489, -2.536, 19.106], [-8.294, -6.278, 19.92], [-7.336, -3.52, 19.924], [-1.298, -0.763, 19.905], [-6.389, -0.765, 19.901], [-5.45, 1.992, 19.914], [-3.856, -1.515, 20.078], [-2.888, 1.251, 20.083], [-4.797, -4.279, 20.103], [-9.892, -4.275, 20.102], [-8.929, -1.508, 20.11], [-3.782, 3.011, 20.88], [-10.788, -2.5, 20.887], [-4.743, 0.27, 20.876], [-6.629, -5.262, 20.898], [-5.69, -2.513, 20.884]]}, "structure_relaxed_in_r2scan": {"lattice_angstrom": [[-3.188, 5.523, 0.0], [-7.971, -8.284, 0.0], [-2.146, -5.192, 37.451]], "species": ["B", "B", "B", "B", "B", "Ni", "Ni", "Ni", "Ni", "Ni", "Ni", "Ni", "Ni", "Ni", "Ni", "B", "B", "B", "B", "B", "B", "B", "B", "B", "B", "Ni", "Ni", "Ni", "Ni", "Ni", "Ni", "Ni", "Ni", "Ni", "Ni", "B", "B", "Ga", "Ga", "Ga", "Ga", "Ga", "Ga", "Ga", "N", "N", "N", "N", "N", "N", "N", "N", "Ga", "Ga", "Ga", "Ga", "Ga", "Ga", "Ga", "N", "Ga", "N", "N", "N", "N", "N", "N", "N", "Ga", "Ga", "Ga", "Ga", "Ga", "Ga", "Ga", "Ga", "Ga", "N", "N", "N", "N", "N", "N", "N", "N", "Ga", "Ga", "Ga", "Ga", "Ga", "Ga", "Ga", "Ga", "N", "N", "N", "N", "N", "N", "N", "N", "Ga", "Ga", "Ga", "Ga", "Ga", "Ga", "Ga", "Ga", "N", "N", "N", "N", "N", "N", "N", "N", "Ga", "Ga", "Ga", "Ga", "Ga", "Ga", "Ga", "Ga", "N", "N", "N", "N", "N", "N", "N", "N", "Ga", "Ga", "Ga", "Ga", "Ga", "Ga", "Ga", "Ga", "N", "N", "N", "N", "N", "N", "N", "N", "Ga", "Ga", "Ga", "Ga", "Ga", "Ga", "Ga", "Ga", "N", "N", "N", "N", "N", "N", "N", "N", "Ga", "Ga", "Ga", "Ga", "Ga", "Ga", "Ga", "Ga", "N", "N", "N", "N", "N", "N", "N", "N", "B", "B", "Ni", "B", "B", "B", "Ni", "Ni", "Ni", "Ni", "Ni", "Ni", "Ni", "Ni", "Ni", "Ni", "B", "B", "B", "B", "B", "B", "B", "B", "B", "B", "Ni", "Ni", "Ni", "Ni", "Ni", "Ni", "Ni", "Ni", "Ni", "Ni", "B", "B", "B", "B", "B", "B", "B", "B", "B", "B", "Ni", "Ni", "Ni", "Ni", "Ni", "Ni", "Ni", "Ni", "Ni", "Ni", "B", "B", "B", "B", "B", "B", "B", "B", "B", "B", "Ni", "Ni", "Ni", "Ni", "Ni", "Ni", "Ni", "Ni", "Ni", "Ni", "B", "B", "B", "B", "B"], "cartesian_positions_angstrom": [[-8.062, -5.082, -16.11], [-2.01, -2.347, -16.038], [-7.096, -2.3, -16.06], [-6.142, 0.427, -16.028], [-1.066, 0.424, -16.03], [-2.89, -0.575, -15.197], [-8.972, -3.278, -15.306], [-3.864, -3.354, -15.241], [-8.026, -0.545, -15.246], [-1.968, 2.174, -15.238], [-4.482, 1.436, -15.094], [-6.408, -4.058, -15.137], [-3.53, 4.194, -15.145], [-7.379, -6.833, -15.099], [-5.422, -1.302, -15.121], [-8.242, -5.022, -14.393], [-2.186, -2.377, -14.262], [-7.274, -2.278, -14.291], [-6.302, 0.406, -14.22], [-1.234, 0.456, -14.22], [-1.956, 3.743, -13.8], [-9.02, -1.777, -13.683], [-4.85, -4.546, -13.661], [-3.856, -1.815, -13.617], [-2.815, 0.907, -13.497], [-3.641, 2.708, -13.064], [-10.773, -2.882, -13.084], [-6.611, -5.484, -13.085], [-5.545, -2.772, -13.139], [-4.567, -0.046, -13.076], [-8.244, -3.526, -12.991], [-2.075, -0.942, -12.843], [-7.367, -0.786, -12.885], [-3.155, -3.601, -12.882], [-1.072, 2.146, -12.898], [-3.514, 4.088, -11.608], [-7.884, -4.869, -11.523], [-5.039, 2.588, -10.842], [-7.955, -7.677, -10.91], [-5.848, -5.661, -10.923], [-6.253, -0.056, -10.796], [-7.939, -2.678, -10.793], [-4.771, -2.809, -10.808], [-3.174, -0.107, -10.8], [-3.325, 3.72, -10.192], [-8.079, -4.632, -10.112], [-4.714, 0.862, -10.031], [-3.238, -1.887, -10.002], [-6.342, -1.892, -10.03], [-9.494, -1.789, -10.012], [-4.636, -4.59, -9.988], [-1.656, 0.894, -9.973], [-1.868, 2.601, -10.757], [-9.548, -1.828, -8.094], [-4.77, 0.902, -8.094], [-3.205, -1.857, -8.087], [-6.355, -1.857, -8.094], [-4.756, -4.606, -8.078], [-1.624, 0.918, -8.063], [-1.627, 2.796, -7.513], [-7.968, -4.618, -8.126], [-7.967, -2.782, -7.479], [-6.381, -5.513, -7.466], [-4.771, 2.762, -7.48], [-6.362, -0.018, -7.439], [-4.78, -2.777, -7.423], [-11.159, -2.741, -7.475], [-3.192, -0.018, -7.428], [-3.231, 3.731, -8.143], [-7.97, -2.769, -5.518], [-6.374, -0.008, -5.499], [-4.78, 2.761, -5.517], [-6.382, -5.519, -5.509], [-4.783, -2.768, -5.49], [-3.193, -0.006, -5.493], [-9.578, -5.508, -5.531], [-0.001, 0.004, -5.512], [-9.564, -1.842, -4.878], [-4.785, -4.612, -4.864], [-3.184, -1.847, -4.863], [-7.98, -4.606, -4.876], [-6.382, -1.849, -4.863], [-4.784, 0.924, -4.865], [-3.193, 3.688, -4.874], [-1.594, 0.933, -4.88], [-9.565, -1.841, -2.917], [-4.783, -4.602, -2.917], [-3.188, -1.841, -2.917], [-7.971, -4.602, -2.917], [-6.377, -1.841, -2.917], [-4.783, 0.92, -2.917], [-3.188, 3.682, -2.917], [-1.594, 0.92, -2.917], [-7.971, -2.761, -2.277], [-6.377, 0.0, -2.277], [-4.783, 2.761, -2.277], [-6.377, -5.522, -2.277], [-4.783, -2.761, -2.277], [-3.188, 0.0, -2.277], [-9.565, -5.522, -2.277], [0.0, 0.0, -2.277], [-7.971, -2.761, -0.32], [-6.377, 0.0, -0.32], [-4.783, 2.761, -0.32], [-6.377, -5.522, -0.32], [-4.783, -2.761, -0.32], [-3.188, 0.0, -0.32], [-9.565, -5.522, -0.32], [0.0, 0.0, -0.32], [-9.565, -1.841, 0.32], [-4.783, -4.602, 0.32], [-3.188, -1.841, 0.32], [-7.971, -4.602, 0.32], [-6.377, -1.841, 0.32], [-4.783, 0.92, 0.32], [-3.188, 3.682, 0.32], [-1.594, 0.92, 0.32], [-9.565, -1.841, 2.277], [-4.783, -4.602, 2.277], [-3.188, -1.841, 2.277], [-7.971, -4.602, 2.277], [-6.377, -1.841, 2.277], [-4.783, 0.92, 2.277], [-3.188, 3.682, 2.277], [-1.594, 0.92, 2.277], [-7.971, -2.761, 2.917], [-6.377, 0.0, 2.917], [-4.783, 2.761, 2.917], [-6.377, -5.522, 2.917], [-4.783, -2.761, 2.917], [-3.188, 0.0, 2.917], [-9.565, -5.522, 2.917], [0.0, 0.0, 2.917], [-7.964, -2.757, 4.864], [-6.379, -0.0, 4.873], [-4.792, 2.754, 4.87], [-6.37, -5.518, 4.864], [-4.784, -2.763, 4.876], [-3.205, -0.007, 4.866], [-9.571, -5.521, 4.865], [-0.002, -0.004, 4.861], [-9.562, -1.838, 5.498], [-4.781, -4.602, 5.533], [-3.193, -1.843, 5.521], [-7.966, -4.599, 5.495], [-6.375, -1.838, 5.527], [-4.793, 0.915, 5.53], [-3.201, 3.678, 5.498], [-1.605, 0.912, 5.473], [-1.615, 0.905, 7.404], [-9.552, -1.832, 7.439], [-7.959, -4.594, 7.436], [-3.223, 3.67, 7.448], [-3.186, -1.848, 7.478], [-6.371, -1.827, 7.485], [-4.763, -4.601, 7.493], [-4.811, 0.911, 7.496], [-1.591, 2.749, 7.988], [-7.973, -8.264, 8.026], [-7.969, -2.76, 8.107], [-3.194, -0.0, 8.113], [-6.372, -5.518, 8.117], [-4.803, 2.746, 8.136], [-4.779, -2.758, 8.138], [-6.393, -0.012, 8.195], [-1.662, 2.753, 9.894], [-3.21, 5.5, 9.947], [-6.376, -5.509, 10.055], [-7.893, -2.729, 10.06], [-3.266, 0.021, 10.072], [-4.801, -2.705, 10.091], [-4.786, 2.695, 10.142], [-6.352, -0.054, 10.222], [-3.197, 3.684, 10.476], [-8.026, -4.635, 10.584], [-1.603, 0.936, 10.607], [-9.55, -1.828, 10.662], [-3.179, -1.807, 10.751], [-4.817, -4.562, 10.773], [-6.363, -1.894, 10.831], [-4.802, 0.883, 10.816], [-8.419, -4.616, 11.984], [-1.522, 0.943, 12.036], [-10.375, -4.137, 12.163], [-9.662, -2.138, 12.082], [-3.086, -1.73, 12.213], [-4.919, -4.376, 12.211], [-6.027, -2.471, 12.913], [-4.845, 0.578, 12.914], [-6.942, -5.144, 13.245], [-4.427, 3.227, 13.265], [-8.036, -7.769, 13.315], [-2.459, -0.194, 13.397], [-1.472, 2.39, 13.435], [-7.66, -0.384, 13.449], [-3.567, -3.244, 13.396], [-8.549, -3.202, 13.419], [-4.25, -1.323, 13.628], [-9.378, -1.415, 13.889], [-5.271, -4.142, 13.929], [-3.321, 1.545, 13.89], [-2.424, 4.123, 14.096], [-5.858, -0.808, 14.319], [-5.048, 1.848, 14.512], [-6.865, -3.565, 14.538], [-0.868, -0.855, 14.606], [-7.794, -6.344, 14.669], [-7.78, -1.884, 15.384], [-2.675, -1.843, 15.396], [-6.808, 0.902, 15.4], [-1.692, 0.941, 15.462], [-8.762, -4.619, 15.484], [-4.235, 0.156, 15.393], [-5.173, -2.545, 15.39], [-3.317, 2.895, 15.562], [-10.302, -2.607, 15.574], [-6.149, -5.342, 15.568], [-8.001, -6.342, 16.407], [-7.038, -3.587, 16.321], [-1.027, -0.84, 16.371], [-6.086, -0.846, 16.208], [-5.16, 1.898, 16.298], [-1.716, 2.447, 16.89], [-8.704, -3.064, 16.874], [-2.693, -0.322, 16.837], [-7.739, -0.332, 16.828], [-3.629, -3.081, 16.819], [-9.606, -1.303, 17.648], [-5.451, -4.052, 17.615], [-2.626, 4.211, 17.658], [-4.526, -1.308, 17.577], [-3.596, 1.431, 17.625], [-5.158, 3.441, 17.816], [-1.005, 0.695, 17.844], [-6.104, 0.682, 17.801], [-7.99, -4.808, 17.847], [-7.031, -2.058, 17.8], [-1.913, 2.468, 18.63], [-8.911, -3.047, 18.632], [-2.884, -0.303, 18.601], [-7.949, -0.292, 18.603], [-3.826, -3.055, 18.593], [-3.573, 2.98, 19.112], [-10.568, -2.536, 19.13], [-4.538, 0.215, 19.1], [-6.411, -5.3, 19.13], [-5.478, -2.541, 19.106], [-8.285, -6.283, 19.905], [-7.335, -3.533, 19.919], [-1.29, -0.768, 19.887], [-6.395, -0.777, 19.913], [-5.444, 1.983, 19.9], [-3.828, -1.531, 20.08], [-2.861, 1.247, 20.085], [-4.776, -4.293, 20.106], [-9.87, -4.287, 20.109], [-8.913, -1.525, 20.128], [-3.767, 3.006, 20.87], [-10.774, -2.512, 20.884], [-4.738, 0.249, 20.866], [-6.62, -5.28, 20.898], [-5.682, -2.534, 20.88]]}}, {"contact_face": "(021)", "contact_strains_percent": [-0.7, -3.1], "area_angstrom2": 52.8, "formula": "B38Ga54N54Ni40", "electron_barrier_eV": 0.59, "hole_barrier_eV": 2.56, "interface_energy_J_per_m2": 1.56, "rough_electron_barrier_at_the_opposite_face_eV": 0.47, "k_mesh": [4, 4, 1], "largest_force_eV_per_angstrom": 0.036, "relaxation_settled": true, "thickest_mixed_layer_angstrom": 0.0, "contact_atoms": 78, "contact_atoms_over_3.6_angstrom_from_the_semiconductors": 49, "structure_from_the_learned_potential": {"lattice_angstrom": [[-3.188, 5.523, 0.0], [-6.377, -5.523, 0.0], [-0.355, 2.804, 35.393]], "species": ["Ni", "Ni", "Ni", "Ni", "B", "B", "B", "B", "B", "B", "B", "B", "Ni", "Ni", "Ni", "Ni", "Ni", "Ni", "Ni", "Ni", "B", "B", "Ga", "Ga", "Ga", "Ga", "N", "N", "N", "N", "N", "N", "Ga", "Ga", "Ga", "Ga", "Ga", "Ga", "N", "N", "N", "N", "N", "N", "Ga", "Ga", "Ga", "Ga", "Ga", "Ga", "Ga", "Ga", "N", "N", "N", "N", "N", "N", "Ga", "Ga", "Ga", "Ga", "Ga", "Ga", "N", "N", "N", "N", "N", "N", "Ga", "Ga", "Ga", "Ga", "Ga", "Ga", "N", "N", "N", "N", "N", "N", "Ga", "Ga", "Ga", "Ga", "Ga", "Ga", "N", "N", "N", "N", "N", "N", "Ga", "Ga", "Ga", "Ga", "Ga", "Ga", "N", "N", "N", "N", "N", "N", "Ga", "Ga", "Ga", "Ga", "Ga", "Ga", "N", "N", "N", "N", "N", "N", "Ga", "Ga", "Ga", "Ga", "Ga", "Ga", "N", "N", "N", "N", "N", "N", "B", "B", "B", "B", "Ni", "Ni", "Ni", "Ni", "Ni", "Ni", "Ni", "Ni", "B", "B", "B", "B", "B", "B", "B", "B", "Ni", "Ni", "Ni", "Ni", "Ni", "Ni", "Ni", "Ni", "B", "B", "B", "B", "B", "B", "B", "B", "Ni", "Ni", "Ni", "Ni", "Ni", "Ni", "Ni", "Ni", "B", "B", "B", "B", "B", "B", "B", "B", "Ni", "Ni", "Ni", "Ni"], "cartesian_positions_angstrom": [[-2.06, 0.671, -15.209], [-6.835, 0.595, -15.169], [-7.622, -2.114, -15.172], [-2.85, -2.164, -15.145], [-1.21, -1.102, -14.386], [-5.198, 1.554, -14.328], [-6.79, -3.927, -14.338], [-5.958, -1.205, -14.28], [-2.758, 3.87, -13.782], [-3.554, 1.094, -13.737], [-5.128, -4.457, -13.777], [-4.317, -1.698, -13.657], [-1.981, 2.162, -13.092], [-2.758, -0.579, -13.154], [-6.749, 2.058, -13.006], [-7.512, -0.697, -12.994], [-4.378, 2.875, -13.047], [-5.113, 0.042, -12.949], [-0.258, 0.036, -12.87], [-5.891, -2.778, -12.885], [-3.028, 3.671, -11.817], [-4.965, -4.547, -11.87], [-7.727, -2.87, -10.81], [-6.303, -0.087, -10.795], [-4.95, 2.668, -10.806], [-3.214, 0.018, -10.839], [-3.141, 3.65, -10.224], [-7.988, 0.914, -10.214], [-4.796, 0.901, -10.042], [-1.694, 0.947, -9.962], [-6.337, -1.851, -9.978], [-3.165, -1.802, -10.006], [-4.722, -2.624, -10.712], [-3.353, 5.549, -10.512], [-4.781, 0.911, -8.102], [-1.642, 0.925, -8.033], [-6.369, -1.842, -8.052], [-3.177, -1.828, -8.074], [-9.565, -0.016, -7.538], [-4.771, -2.776, -7.47], [-4.764, 2.761, -7.491], [-6.386, 0.007, -7.476], [-3.211, -0.008, -7.426], [-7.969, -2.756, -7.453], [-7.962, 0.924, -8.073], [-3.17, 3.646, -8.095], [-6.376, 0.004, -5.499], [-4.778, 2.76, -5.509], [-4.777, -2.767, -5.495], [-3.197, -0.005, -5.48], [-7.969, -2.758, -5.485], [0.001, -0.007, -5.515], [-7.978, 0.913, -4.888], [-3.185, -1.85, -4.88], [-6.371, -1.839, -4.885], [-4.788, 0.925, -4.877], [-3.19, 3.682, -4.885], [-1.589, 0.916, -4.888], [-7.971, 0.92, -2.917], [-3.188, -1.841, -2.917], [-6.377, -1.841, -2.917], [-4.783, 0.92, -2.917], [-3.188, 3.682, -2.917], [-1.594, 0.92, -2.917], [-6.377, 0.0, -2.277], [-4.783, 2.761, -2.277], [-4.783, -2.761, -2.277], [-3.188, 0.0, -2.277], [-7.971, -2.761, -2.277], [0.0, 0.0, -2.277], [-6.377, 0.0, -0.32], [-4.783, 2.761, -0.32], [-4.783, -2.761, -0.32], [-3.188, 0.0, -0.32], [-7.971, -2.761, -0.32], [0.0, 0.0, -0.32], [-7.971, 0.92, 0.32], [-3.188, -1.841, 0.32], [-6.377, -1.841, 0.32], [-4.783, 0.92, 0.32], [-3.188, 3.682, 0.32], [-1.594, 0.92, 0.32], [-7.971, 0.92, 2.277], [-3.188, -1.841, 2.277], [-6.377, -1.841, 2.277], [-4.783, 0.92, 2.277], [-3.188, 3.682, 2.277], [-1.594, 0.92, 2.277], [-6.377, 0.0, 2.917], [-4.783, 2.761, 2.917], [-4.783, -2.761, 2.917], [-3.188, 0.0, 2.917], [-7.971, -2.761, 2.917], [0.0, 0.0, 2.917], [-6.375, 0.004, 4.864], [-4.781, 2.765, 4.864], [-4.785, -2.76, 4.857], [-3.184, 0.003, 4.86], [-7.972, -2.759, 4.86], [0.002, 0.004, 4.861], [-7.972, 0.925, 5.515], [-3.194, -1.84, 5.51], [-6.378, -1.841, 5.508], [-4.776, 0.922, 5.514], [-3.188, 3.686, 5.516], [-1.592, 0.923, 5.515], [-3.21, -1.837, 7.442], [-7.974, 0.928, 7.453], [-4.767, 0.918, 7.449], [-6.389, -1.846, 7.444], [-3.177, 3.694, 7.455], [-1.583, 0.93, 7.456], [-6.372, 0.006, 8.075], [-4.795, 2.775, 8.081], [-1.6, 2.766, 8.125], [-3.168, -0.007, 8.119], [-4.798, -2.76, 8.134], [-9.559, 0.005, 8.131], [-4.816, 2.784, 9.985], [-6.369, -0.071, 9.993], [-3.058, 0.023, 10.06], [-4.892, -2.742, 10.082], [-0.037, 0.033, 10.08], [-7.924, -2.772, 10.096], [-4.736, 0.924, 10.546], [-3.219, 3.671, 10.668], [-7.94, 0.894, 10.697], [-3.24, -1.865, 10.726], [-6.415, -1.795, 10.781], [-1.551, 0.956, 10.793], [-4.622, 0.948, 11.943], [-3.286, 3.634, 12.103], [-7.846, 0.738, 12.138], [-3.462, -1.931, 12.161], [-6.74, -1.135, 12.868], [-1.279, 1.416, 12.906], [-6.006, 1.564, 13.191], [-1.814, -1.31, 13.261], [-5.124, -3.158, 13.276], [-3.651, 2.11, 13.346], [-9.117, -0.436, 13.347], [-4.33, -0.412, 13.361], [-1.99, 3.25, 13.599], [-3.538, -2.179, 13.923], [-7.553, 0.556, 13.896], [-2.716, 0.482, 13.986], [-6.79, -2.74, 14.335], [-1.108, 0.078, 14.534], [-5.974, -0.021, 14.532], [-5.152, 2.765, 14.634], [-5.093, -1.759, 15.363], [-5.867, -4.482, 15.374], [-3.49, 3.75, 15.41], [-4.279, 0.976, 15.469], [-2.7, -0.989, 15.603], [-6.687, 1.752, 15.59], [-1.91, 1.786, 15.473], [-7.508, -1.039, 15.452], [-5.856, -0.057, 16.345], [-6.644, -2.768, 16.273], [-5.029, 2.736, 16.402], [-1.036, 0.005, 16.349], [-4.224, -0.538, 16.918], [-5.027, -3.268, 16.888], [-3.402, 2.24, 16.902], [-8.99, -0.514, 16.872], [-7.334, 0.444, 17.685], [-8.122, -2.298, 17.654], [-3.341, -2.315, 17.714], [-2.539, 0.463, 17.704], [-4.152, 3.982, 17.907], [-4.955, 1.201, 17.916], [-6.548, -4.292, 17.884], [-5.755, -1.554, 17.889], [-4.078, -0.58, 18.713], [-4.875, -3.34, 18.691], [-3.282, 2.19, 18.698], [-8.86, -0.556, 18.679], [-2.467, -1.089, 19.246], [-6.442, 1.68, 19.256], [-1.675, 1.708, 19.219], [-7.246, -1.05, 19.23], [-5.578, -0.103, 20.05], [-6.374, -2.842, 20.042], [-4.782, 2.642, 20.033], [-0.801, -0.083, 20.014]]}, "structure_relaxed_in_r2scan": {"lattice_angstrom": [[-3.188, 5.523, 0.0], [-6.377, -5.523, 0.0], [-0.416, 2.831, 35.375]], "species": ["Ni", "Ni", "Ni", "Ni", "B", "B", "B", "B", "B", "B", "B", "B", "Ni", "Ni", "Ni", "Ni", "Ni", "Ni", "Ni", "Ni", "B", "B", "Ga", "Ga", "Ga", "Ga", "N", "N", "N", "N", "N", "N", "Ga", "Ga", "Ga", "Ga", "Ga", "Ga", "N", "N", "N", "N", "N", "N", "Ga", "Ga", "Ga", "Ga", "Ga", "Ga", "Ga", "Ga", "N", "N", "N", "N", "N", "N", "Ga", "Ga", "Ga", "Ga", "Ga", "Ga", "N", "N", "N", "N", "N", "N", "Ga", "Ga", "Ga", "Ga", "Ga", "Ga", "N", "N", "N", "N", "N", "N", "Ga", "Ga", "Ga", "Ga", "Ga", "Ga", "N", "N", "N", "N", "N", "N", "Ga", "Ga", "Ga", "Ga", "Ga", "Ga", "N", "N", "N", "N", "N", "N", "Ga", "Ga", "Ga", "Ga", "Ga", "Ga", "N", "N", "N", "N", "N", "N", "Ga", "Ga", "Ga", "Ga", "Ga", "Ga", "N", "N", "N", "N", "N", "N", "B", "B", "B", "B", "Ni", "Ni", "Ni", "Ni", "Ni", "Ni", "Ni", "Ni", "B", "B", "B", "B", "B", "B", "B", "B", "Ni", "Ni", "Ni", "Ni", "Ni", "Ni", "Ni", "Ni", "B", "B", "B", "B", "B", "B", "B", "B", "Ni", "Ni", "Ni", "Ni", "Ni", "Ni", "Ni", "Ni", "B", "B", "B", "B", "B", "B", "B", "B", "Ni", "Ni", "Ni", "Ni"], "cartesian_positions_angstrom": [[-2.04, 0.656, -15.211], [-6.801, 0.582, -15.18], [-7.597, -2.123, -15.166], [-2.82, -2.18, -15.139], [-1.163, -1.118, -14.386], [-5.156, 1.527, -14.347], [-6.758, -3.947, -14.341], [-5.917, -1.227, -14.298], [-2.724, 3.858, -13.793], [-3.527, 1.075, -13.733], [-5.094, -4.471, -13.832], [-4.274, -1.717, -13.658], [-1.954, 2.163, -13.091], [-2.698, -0.597, -13.152], [-6.709, 2.021, -13.008], [-7.46, -0.685, -13.017], [-4.338, 2.854, -13.033], [-5.053, 0.002, -12.932], [-0.203, 0.006, -12.87], [-5.841, -2.808, -12.871], [-3.116, 3.618, -11.73], [-4.943, -4.557, -11.918], [-7.703, -2.865, -10.848], [-6.304, -0.092, -10.826], [-5.03, 2.637, -10.859], [-3.23, 0.024, -10.876], [-3.133, 3.678, -10.18], [-7.975, 0.92, -10.162], [-4.805, 0.906, -10.029], [-1.692, 0.956, -9.975], [-6.34, -1.843, -9.963], [-3.184, -1.792, -10.007], [-4.737, -2.623, -10.738], [-3.338, 5.576, -10.553], [-4.786, 0.917, -8.113], [-1.642, 0.931, -8.061], [-6.373, -1.838, -8.057], [-3.184, -1.825, -8.092], [-9.566, -0.012, -7.521], [-4.775, -2.774, -7.455], [-4.767, 2.77, -7.481], [-6.39, 0.013, -7.459], [-3.21, -0.001, -7.424], [-7.98, -2.75, -7.448], [-7.963, 0.928, -8.116], [-3.177, 3.654, -8.148], [-6.383, 0.008, -5.506], [-4.779, 2.765, -5.52], [-4.781, -2.768, -5.503], [-3.2, -0.002, -5.491], [-7.979, -2.756, -5.498], [-0.002, -0.006, -5.532], [-7.982, 0.915, -4.872], [-3.188, -1.847, -4.868], [-6.376, -1.838, -4.874], [-4.79, 0.928, -4.867], [-3.194, 3.687, -4.871], [-1.592, 0.919, -4.877], [-7.971, 0.92, -2.917], [-3.188, -1.841, -2.917], [-6.377, -1.841, -2.917], [-4.783, 0.92, -2.917], [-3.188, 3.682, -2.917], [-1.594, 0.92, -2.917], [-6.377, 0.0, -2.277], [-4.783, 2.761, -2.277], [-4.783, -2.761, -2.277], [-3.188, 0.0, -2.277], [-7.971, -2.761, -2.277], [0.0, 0.0, -2.277], [-6.377, 0.0, -0.32], [-4.783, 2.761, -0.32], [-4.783, -2.761, -0.32], [-3.188, 0.0, -0.32], [-7.971, -2.761, -0.32], [0.0, 0.0, -0.32], [-7.971, 0.92, 0.32], [-3.188, -1.841, 0.32], [-6.377, -1.841, 0.32], [-4.783, 0.92, 0.32], [-3.188, 3.682, 0.32], [-1.594, 0.92, 0.32], [-7.971, 0.92, 2.277], [-3.188, -1.841, 2.277], [-6.377, -1.841, 2.277], [-4.783, 0.92, 2.277], [-3.188, 3.682, 2.277], [-1.594, 0.92, 2.277], [-6.377, 0.0, 2.917], [-4.783, 2.761, 2.917], [-4.783, -2.761, 2.917], [-3.188, 0.0, 2.917], [-7.971, -2.761, 2.917], [0.0, 0.0, 2.917], [-6.373, 0.001, 4.874], [-4.78, 2.762, 4.872], [-4.784, -2.762, 4.866], [-3.182, -0.001, 4.871], [-7.971, -2.763, 4.871], [0.002, 0.0, 4.87], [-7.97, 0.923, 5.506], [-3.191, -1.843, 5.508], [-6.376, -1.842, 5.502], [-4.773, 0.921, 5.51], [-3.187, 3.683, 5.508], [-1.589, 0.92, 5.511], [-3.201, -1.843, 7.459], [-7.971, 0.926, 7.46], [-4.758, 0.919, 7.463], [-6.382, -1.846, 7.455], [-3.173, 3.691, 7.464], [-1.576, 0.925, 7.47], [-6.365, 0.009, 8.058], [-4.785, 2.773, 8.087], [-1.593, 2.765, 8.104], [-3.162, -0.011, 8.109], [-4.792, -2.762, 8.121], [-9.551, -0.0, 8.117], [-4.798, 2.781, 10.013], [-6.369, -0.06, 9.991], [-3.058, 0.014, 10.069], [-4.89, -2.747, 10.093], [-0.026, 0.017, 10.094], [-7.926, -2.772, 10.097], [-4.728, 0.912, 10.538], [-3.202, 3.663, 10.681], [-7.938, 0.89, 10.678], [-3.238, -1.873, 10.714], [-6.413, -1.789, 10.742], [-1.543, 0.955, 10.748], [-4.675, 0.911, 11.945], [-3.22, 3.626, 12.149], [-7.845, 0.741, 12.137], [-3.435, -1.933, 12.168], [-6.755, -1.081, 12.842], [-1.31, 1.376, 12.881], [-6.033, 1.548, 13.15], [-1.805, -1.336, 13.238], [-5.143, -3.185, 13.291], [-3.685, 2.082, 13.324], [-9.128, -0.391, 13.327], [-4.326, -0.437, 13.345], [-2.006, 3.248, 13.55], [-3.545, -2.204, 13.945], [-7.551, 0.543, 13.944], [-2.723, 0.471, 13.996], [-6.829, -2.758, 14.307], [-1.113, 0.079, 14.527], [-5.965, -0.028, 14.533], [-5.157, 2.743, 14.62], [-5.093, -1.76, 15.341], [-5.874, -4.501, 15.362], [-3.49, 3.736, 15.371], [-4.281, 0.957, 15.451], [-2.707, -0.993, 15.59], [-6.718, 1.751, 15.553], [-1.926, 1.778, 15.478], [-7.532, -1.038, 15.44], [-5.86, -0.064, 16.334], [-6.648, -2.768, 16.238], [-5.028, 2.729, 16.38], [-1.038, -0.007, 16.325], [-4.239, -0.545, 16.903], [-5.046, -3.265, 16.869], [-3.413, 2.239, 16.885], [-9.004, -0.519, 16.854], [-7.343, 0.438, 17.647], [-8.135, -2.302, 17.635], [-3.347, -2.318, 17.669], [-2.548, 0.45, 17.678], [-4.176, 3.983, 17.906], [-4.982, 1.207, 17.912], [-6.574, -4.291, 17.875], [-5.784, -1.545, 17.881], [-4.097, -0.582, 18.693], [-4.892, -3.341, 18.658], [-3.299, 2.186, 18.676], [-8.879, -0.55, 18.656], [-2.492, -1.085, 19.228], [-6.478, 1.686, 19.232], [-1.702, 1.709, 19.208], [-7.275, -1.039, 19.218], [-5.59, -0.106, 20.035], [-6.397, -2.838, 20.006], [-4.796, 2.641, 20.016], [-0.825, -0.076, 19.995]]}}, {"contact_face": "(001)", "contact_strains_percent": [2.5, -3.3], "area_angstrom2": 52.8, "formula": "B47Ga54N54Ni50", "electron_barrier_eV": 0.83, "hole_barrier_eV": 2.32, "interface_energy_J_per_m2": 1.76, "rough_electron_barrier_at_the_opposite_face_eV": 1.59, "k_mesh": [6, 4, 1], "largest_force_eV_per_angstrom": 0.072, "relaxation_settled": true, "thickest_mixed_layer_angstrom": 0.0, "contact_atoms": 97, "contact_atoms_over_3.6_angstrom_from_the_semiconductors": 70, "structure_from_the_learned_potential": {"lattice_angstrom": [[4.783, 2.761, 0.0], [-4.783, 8.284, 0.0], [-1.597, -2.756, 38.556]], "species": ["Ni", "Ni", "B", "Ni", "B", "Ni", "B", "Ni", "B", "B", "Ni", "Ni", "Ni", "Ni", "B", "B", "B", "B", "Ni", "B", "Ni", "Ni", "Ni", "Ni", "Ni", "B", "B", "B", "B", "Ni", "Ga", "Ga", "Ga", "Ga", "Ga", "Ga", "N", "N", "N", "N", "N", "N", "Ga", "Ga", "Ga", "Ga", "Ga", "Ga", "N", "N", "N", "N", "N", "N", "Ga", "Ga", "Ga", "Ga", "Ga", "Ga", "N", "N", "N", "N", "N", "N", "Ga", "Ga", "Ga", "Ga", "Ga", "Ga", "N", "N", "N", "N", "N", "N", "Ga", "Ga", "Ga", "Ga", "Ga", "Ga", "N", "N", "N", "N", "N", "N", "Ga", "Ga", "Ga", "Ga", "Ga", "Ga", "N", "N", "N", "N", "N", "N", "Ga", "Ga", "Ga", "Ga", "Ga", "Ga", "N", "N", "N", "N", "N", "N", "Ga", "Ga", "Ga", "Ga", "Ga", "Ga", "N", "N", "N", "N", "N", "N", "Ga", "Ga", "Ga", "Ga", "Ga", "Ga", "N", "N", "N", "N", "N", "N", "B", "B", "B", "Ni", "Ni", "Ni", "Ni", "B", "B", "B", "B", "B", "Ni", "Ni", "Ni", "Ni", "Ni", "B", "B", "B", "Ni", "Ni", "B", "Ni", "Ni", "B", "Ni", "B", "B", "B", "B", "B", "Ni", "Ni", "Ni", "Ni", "Ni", "B", "B", "B", "B", "B", "Ni", "Ni", "Ni", "Ni", "Ni", "B", "B", "B", "B", "B", "Ni", "Ni", "Ni", "Ni", "Ni", "B", "B", "B", "B", "B", "Ni", "Ni", "Ni", "Ni", "Ni"], "cartesian_positions_angstrom": [[1.77, 4.177, -15.939], [-0.124, 0.853, -15.938], [1.517, 2.109, -15.939], [-1.106, 4.704, -15.907], [0.568, 5.98, -15.918], [-2.037, 8.59, -15.901], [-1.373, 2.666, -15.921], [0.853, 8.046, -15.885], [-0.371, 9.852, -15.905], [-2.311, 6.511, -15.838], [-0.79, 6.793, -14.536], [2.996, 2.436, -14.51], [0.158, 2.888, -14.485], [-3.652, 7.346, -14.436], [0.419, 4.968, -14.435], [3.243, 4.453, -14.411], [-0.554, 8.887, -14.399], [1.383, 1.139, -14.403], [2.004, 6.27, -14.37], [-2.421, 5.616, -14.127], [-0.968, 4.529, -13.12], [-0.106, 0.87, -13.099], [0.722, 8.064, -13.061], [1.706, 4.223, -13.05], [-2.021, 8.826, -13.056], [0.358, 6.056, -12.934], [-0.379, 9.956, -12.928], [1.502, 2.205, -12.928], [-1.354, 2.594, -12.922], [-1.696, 6.566, -12.296], [1.596, 2.766, -10.763], [-1.571, 2.736, -10.757], [4.776, 2.764, -10.75], [0.044, 5.478, -10.717], [1.531, 8.245, -10.699], [-1.602, 8.382, -10.666], [-1.593, 6.447, -10.137], [1.615, 6.418, -10.059], [0.005, 3.664, -10.05], [3.184, 3.663, -10.048], [1.564, 0.935, -10.025], [0.004, 9.223, -10.003], [3.185, 3.67, -8.102], [0.002, 3.668, -8.101], [1.607, 6.43, -8.101], [1.579, 0.926, -8.08], [0.003, 9.214, -8.064], [-1.594, 6.445, -8.107], [-0.004, 5.522, -7.485], [-3.179, 5.516, -7.476], [-1.599, 8.278, -7.47], [-1.591, 2.751, -7.462], [1.592, 2.761, -7.448], [4.777, 2.763, -7.441], [1.599, 8.28, -5.509], [-1.596, 8.281, -5.506], [3.19, 5.52, -5.507], [-0.001, 5.522, -5.515], [-0.002, 0.002, -5.494], [1.595, 2.764, -5.5], [0.001, 9.199, -4.876], [-3.187, 9.204, -4.87], [1.592, 6.44, -4.878], [-1.593, 6.44, -4.876], [3.187, 3.683, -4.866], [-0.002, 3.683, -4.873], [0.0, 9.204, -2.917], [-3.188, 9.204, -2.917], [1.594, 6.443, -2.917], [-1.594, 6.443, -2.917], [3.188, 3.682, -2.917], [0.0, 3.682, -2.917], [1.594, 8.284, -2.277], [-1.594, 8.284, -2.277], [3.188, 5.522, -2.277], [0.0, 5.522, -2.277], [0.0, 0.0, -2.277], [1.594, 2.761, -2.277], [1.594, 8.284, -0.32], [-1.594, 8.284, -0.32], [3.188, 5.522, -0.32], [0.0, 5.522, -0.32], [0.0, 0.0, -0.32], [1.594, 2.761, -0.32], [0.0, 9.204, 0.32], [-3.188, 9.204, 0.32], [1.594, 6.443, 0.32], [-1.594, 6.443, 0.32], [3.188, 3.682, 0.32], [0.0, 3.682, 0.32], [0.0, 9.204, 2.277], [-3.188, 9.204, 2.277], [1.594, 6.443, 2.277], [-1.594, 6.443, 2.277], [3.188, 3.682, 2.277], [0.0, 3.682, 2.277], [1.594, 8.284, 2.917], [-1.594, 8.284, 2.917], [3.188, 5.522, 2.917], [0.0, 5.522, 2.917], [0.0, 0.0, 2.917], [1.594, 2.761, 2.917], [1.597, 8.284, 4.868], [-1.592, 8.28, 4.856], [3.189, 5.532, 4.863], [0.001, 5.528, 4.865], [0.0, -0.001, 4.856], [1.593, 2.769, 4.864], [-0.004, 9.202, 5.516], [-3.184, 9.2, 5.496], [1.592, 6.446, 5.522], [-1.594, 6.447, 5.528], [3.195, 3.686, 5.497], [-0.001, 3.69, 5.514], [-3.176, 9.202, 7.424], [3.201, 3.7, 7.434], [-0.005, 9.202, 7.451], [-1.588, 6.439, 7.472], [-0.016, 3.7, 7.464], [1.592, 6.435, 7.471], [1.601, 2.754, 8.036], [-4.759, 8.283, 8.088], [3.186, 5.521, 8.105], [1.581, 8.295, 8.108], [-0.005, 5.54, 8.151], [-1.602, 8.283, 8.148], [1.614, 2.863, 9.947], [-0.024, 0.061, 10.005], [1.558, 8.228, 10.034], [-1.628, 8.271, 10.08], [-1.576, 2.761, 10.09], [0.05, 5.518, 10.141], [0.029, 3.676, 10.618], [3.201, 3.671, 10.63], [1.627, 6.46, 10.716], [-0.05, 9.202, 10.725], [-1.642, 6.421, 10.759], [1.586, 0.958, 10.78], [-0.149, 9.507, 12.136], [1.642, 1.578, 12.163], [-1.879, 6.168, 12.179], [3.262, 2.908, 12.427], [0.406, 3.402, 12.48], [2.336, 6.87, 12.49], [-3.295, 7.914, 12.568], [-1.102, 3.177, 13.645], [-1.913, 7.037, 13.674], [-0.094, 10.402, 13.675], [0.859, 6.533, 13.683], [1.8, 2.619, 13.682], [-1.625, 9.125, 13.745], [1.041, 8.593, 13.739], [-0.757, 5.323, 13.771], [0.17, 1.394, 13.864], [2.051, 4.748, 13.874], [-1.233, 2.208, 15.19], [-2.146, 6.106, 15.204], [0.706, 5.531, 15.198], [0.39, 3.481, 15.197], [2.34, 6.827, 15.205], [-0.213, 9.408, 15.214], [-0.483, 7.349, 15.213], [3.304, 2.908, 15.216], [1.673, 1.666, 15.222], [-3.333, 7.891, 15.232], [-1.981, 7.08, 16.703], [1.828, 2.66, 16.693], [0.878, 6.525, 16.696], [-0.062, 10.394, 16.693], [-1.05, 3.213, 16.684], [-1.714, 9.134, 16.702], [2.077, 4.714, 16.692], [1.147, 8.581, 16.703], [0.176, 1.403, 16.686], [-0.784, 5.269, 16.695], [-2.151, 6.099, 18.191], [1.662, 1.682, 18.178], [0.71, 5.546, 18.19], [-0.236, 9.414, 18.185], [-1.214, 2.233, 18.177], [2.364, 6.804, 18.19], [-3.367, 7.91, 18.188], [0.44, 3.491, 18.183], [-0.494, 7.355, 18.189], [3.319, 2.94, 18.179], [-1.979, 7.078, 19.678], [1.833, 2.661, 19.662], [0.885, 6.521, 19.691], [-0.071, 10.393, 19.667], [-1.043, 3.214, 19.671], [-1.725, 9.134, 19.668], [2.088, 4.719, 19.675], [1.149, 8.577, 19.684], [0.176, 1.404, 19.666], [-0.775, 5.268, 19.684], [-2.144, 6.098, 21.171], [1.664, 1.684, 21.145], [0.713, 5.547, 21.193], [-0.238, 9.408, 21.148], [-1.21, 2.233, 21.156], [2.364, 6.806, 21.194], [-3.367, 7.91, 21.156], [0.446, 3.498, 21.16], [-0.49, 7.352, 21.176], [3.313, 2.941, 21.153]]}, "structure_relaxed_in_r2scan": {"lattice_angstrom": [[4.783, 2.761, 0.0], [-4.783, 8.284, 0.0], [-1.638, -2.816, 38.553]], "species": ["Ni", "Ni", "B", "Ni", "B", "Ni", "B", "Ni", "B", "B", "Ni", "Ni", "Ni", "Ni", "B", "B", "B", "B", "Ni", "B", "Ni", "Ni", "Ni", "Ni", "Ni", "B", "B", "B", "B", "Ni", "Ga", "Ga", "Ga", "Ga", "Ga", "Ga", "N", "N", "N", "N", "N", "N", "Ga", "Ga", "Ga", "Ga", "Ga", "Ga", "N", "N", "N", "N", "N", "N", "Ga", "Ga", "Ga", "Ga", "Ga", "Ga", "N", "N", "N", "N", "N", "N", "Ga", "Ga", "Ga", "Ga", "Ga", "Ga", "N", "N", "N", "N", "N", "N", "Ga", "Ga", "Ga", "Ga", "Ga", "Ga", "N", "N", "N", "N", "N", "N", "Ga", "Ga", "Ga", "Ga", "Ga", "Ga", "N", "N", "N", "N", "N", "N", "Ga", "Ga", "Ga", "Ga", "Ga", "Ga", "N", "N", "N", "N", "N", "N", "Ga", "Ga", "Ga", "Ga", "Ga", "Ga", "N", "N", "N", "N", "N", "N", "Ga", "Ga", "Ga", "Ga", "Ga", "Ga", "N", "N", "N", "N", "N", "N", "B", "B", "B", "Ni", "Ni", "Ni", "Ni", "B", "B", "B", "B", "B", "Ni", "Ni", "Ni", "Ni", "Ni", "B", "B", "B", "Ni", "Ni", "B", "Ni", "Ni", "B", "Ni", "B", "B", "B", "B", "B", "Ni", "Ni", "Ni", "Ni", "Ni", "B", "B", "B", "B", "B", "Ni", "Ni", "Ni", "Ni", "Ni", "B", "B", "B", "B", "B", "Ni", "Ni", "Ni", "Ni", "Ni", "B", "B", "B", "B", "B", "Ni", "Ni", "Ni", "Ni", "Ni"], "cartesian_positions_angstrom": [[1.794, 4.204, -15.923], [-0.086, 0.89, -15.919], [1.554, 2.15, -15.936], [-1.058, 4.748, -15.876], [0.611, 6.025, -15.896], [-1.998, 8.629, -15.889], [-1.338, 2.699, -15.915], [0.891, 8.096, -15.865], [-0.33, 9.898, -15.896], [-2.264, 6.548, -15.828], [-0.752, 6.854, -14.526], [3.045, 2.465, -14.502], [0.182, 2.921, -14.488], [-3.622, 7.387, -14.427], [0.457, 5.02, -14.416], [3.277, 4.482, -14.412], [-0.513, 8.948, -14.379], [1.415, 1.195, -14.399], [2.074, 6.319, -14.372], [-2.379, 5.641, -14.126], [-0.88, 4.517, -13.05], [-0.064, 0.894, -13.098], [0.742, 8.088, -13.049], [1.743, 4.224, -13.069], [-1.987, 8.821, -13.064], [0.38, 6.106, -12.937], [-0.358, 9.998, -12.898], [1.556, 2.226, -12.92], [-1.337, 2.598, -12.912], [-1.808, 6.521, -12.335], [1.585, 2.754, -10.782], [-1.581, 2.741, -10.773], [4.748, 2.745, -10.773], [0.018, 5.478, -10.733], [1.508, 8.226, -10.706], [-1.622, 8.356, -10.675], [-1.609, 6.438, -10.12], [1.601, 6.403, -10.051], [-0.001, 3.661, -10.047], [3.17, 3.662, -10.05], [1.546, 0.918, -10.03], [-0.016, 9.206, -9.997], [3.176, 3.665, -8.117], [-0.005, 3.662, -8.111], [1.597, 6.419, -8.107], [1.568, 0.917, -8.095], [-0.008, 9.205, -8.07], [-1.606, 6.438, -8.116], [-0.016, 5.516, -7.476], [-3.188, 5.508, -7.468], [-1.611, 8.27, -7.461], [-1.599, 2.745, -7.454], [1.585, 2.754, -7.445], [4.767, 2.755, -7.436], [1.593, 8.275, -5.513], [-1.603, 8.275, -5.509], [3.185, 5.514, -5.512], [-0.008, 5.517, -5.519], [-0.008, -0.003, -5.499], [1.589, 2.758, -5.506], [-0.004, 9.195, -4.868], [-3.192, 9.2, -4.861], [1.588, 6.436, -4.87], [-1.599, 6.436, -4.866], [3.183, 3.678, -4.858], [-0.006, 3.68, -4.866], [0.0, 9.204, -2.917], [-3.188, 9.204, -2.917], [1.594, 6.443, -2.917], [-1.594, 6.443, -2.917], [3.188, 3.682, -2.917], [0.0, 3.682, -2.917], [1.594, 8.284, -2.277], [-1.594, 8.284, -2.277], [3.188, 5.522, -2.277], [0.0, 5.522, -2.277], [0.0, 0.0, -2.277], [1.594, 2.761, -2.277], [1.594, 8.284, -0.32], [-1.594, 8.284, -0.32], [3.188, 5.522, -0.32], [0.0, 5.522, -0.32], [0.0, 0.0, -0.32], [1.594, 2.761, -0.32], [0.0, 9.204, 0.32], [-3.188, 9.204, 0.32], [1.594, 6.443, 0.32], [-1.594, 6.443, 0.32], [3.188, 3.682, 0.32], [0.0, 3.682, 0.32], [0.0, 9.204, 2.277], [-3.188, 9.204, 2.277], [1.594, 6.443, 2.277], [-1.594, 6.443, 2.277], [3.188, 3.682, 2.277], [0.0, 3.682, 2.277], [1.594, 8.284, 2.917], [-1.594, 8.284, 2.917], [3.188, 5.522, 2.917], [0.0, 5.522, 2.917], [0.0, 0.0, 2.917], [1.594, 2.761, 2.917], [1.596, 8.285, 4.873], [-1.591, 8.282, 4.862], [3.19, 5.534, 4.87], [0.002, 5.531, 4.87], [0.002, 0.002, 4.861], [1.595, 2.771, 4.87], [-0.003, 9.206, 5.512], [-3.182, 9.204, 5.492], [1.593, 6.45, 5.52], [-1.594, 6.449, 5.523], [3.199, 3.689, 5.495], [0.0, 3.696, 5.509], [-3.175, 9.209, 7.43], [3.206, 3.706, 7.442], [0.0, 9.21, 7.458], [-1.585, 6.445, 7.478], [-0.014, 3.708, 7.468], [1.594, 6.442, 7.481], [1.604, 2.765, 8.02], [-4.756, 8.289, 8.085], [3.191, 5.529, 8.097], [1.586, 8.303, 8.107], [-0.002, 5.546, 8.15], [-1.597, 8.29, 8.136], [1.618, 2.859, 9.946], [-0.017, 0.07, 10.023], [1.56, 8.244, 10.045], [-1.626, 8.288, 10.077], [-1.566, 2.76, 10.098], [0.049, 5.522, 10.155], [0.036, 3.681, 10.62], [3.201, 3.677, 10.616], [1.634, 6.47, 10.702], [-0.048, 9.21, 10.725], [-1.641, 6.434, 10.762], [1.596, 0.996, 10.744], [-0.137, 9.482, 12.162], [1.689, 1.539, 12.164], [-1.876, 6.205, 12.198], [3.254, 2.937, 12.457], [0.44, 3.442, 12.495], [2.328, 6.84, 12.493], [-3.325, 7.901, 12.624], [-1.086, 3.179, 13.648], [-1.909, 7.039, 13.693], [-0.111, 10.4, 13.698], [0.851, 6.519, 13.705], [1.8, 2.605, 13.694], [-1.622, 9.114, 13.714], [1.05, 8.568, 13.759], [-0.774, 5.32, 13.763], [0.169, 1.393, 13.838], [2.06, 4.743, 13.909], [-1.228, 2.2, 15.2], [-2.159, 6.107, 15.204], [0.687, 5.519, 15.212], [0.381, 3.477, 15.192], [2.332, 6.83, 15.206], [-0.228, 9.386, 15.219], [-0.484, 7.341, 15.221], [3.3, 2.898, 15.212], [1.664, 1.661, 15.218], [-3.349, 7.892, 15.227], [-1.991, 7.063, 16.706], [1.829, 2.645, 16.694], [0.874, 6.516, 16.704], [-0.067, 10.367, 16.696], [-1.046, 3.198, 16.689], [-1.725, 9.108, 16.705], [2.073, 4.692, 16.682], [1.142, 8.547, 16.719], [0.178, 1.375, 16.679], [-0.789, 5.246, 16.705], [-2.162, 6.097, 18.193], [1.655, 1.676, 18.179], [0.707, 5.54, 18.19], [-0.243, 9.403, 18.184], [-1.22, 2.23, 18.181], [2.358, 6.802, 18.208], [-3.375, 7.91, 18.191], [0.437, 3.496, 18.192], [-0.5, 7.351, 18.208], [3.313, 2.941, 18.179], [-1.988, 7.066, 19.685], [1.826, 2.653, 19.668], [0.887, 6.505, 19.7], [-0.076, 10.375, 19.67], [-1.038, 3.197, 19.681], [-1.734, 9.115, 19.669], [2.085, 4.706, 19.668], [1.147, 8.552, 19.692], [0.176, 1.383, 19.66], [-0.776, 5.253, 19.686], [-2.156, 6.092, 21.177], [1.654, 1.681, 21.15], [0.709, 5.547, 21.202], [-0.247, 9.408, 21.146], [-1.213, 2.226, 21.168], [2.366, 6.808, 21.201], [-3.371, 7.913, 21.154], [0.445, 3.507, 21.162], [-0.502, 7.351, 21.172], [3.304, 2.947, 21.138]]}}], "notes_on_the_results": {"notes": ["the search could add or remove atoms at the chemical potentials given, as if from a reservoir, and the interface energy includes what that gained; had the two crystals been their only source, with pure elements left over, the same cells would give 1.64 J/m², or less if those elements reacted in turn"]}, "run_times": ["structure search with the learned potential PET-MAD, 8 runs (164 to 262 atoms): 828 to 1,225 s each on 16 vCPUs (AMD EPYC).", "r²SCAN relaxation in our DFT code, 4 runs (186 to 262 atoms): 271 to 745 s each on 16 vCPUs (AMD EPYC, Intel Xeon).", "r²SCAN single point in our DFT code (200 atoms): 1,719 s on 16 vCPUs (AMD EPYC).", "r²SCAN single point in our DFT code, 3 runs (186 to 262 atoms): 238 to 330 s each on 16 vCPUs (AMD EPYC)."]}